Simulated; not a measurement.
{"formula": "MgHgTe2", "space_group": "I-42d", "property": "point defect", "of": {"defect": "interstitial Te"}, "method": {"name": "r²SCAN+rVV10 supercell at one k-point, searched from several starting structures in PBEsol, corrected for its size, and set against HSE06's band edges", "program": "VASP 6.6.1, with our DFT code for the band edges and the permittivity, and pydefect 0.10.1 for the correction"}, "notes": ["Charges from +4 to −2 were calculated, in a supercell of 48 atoms whose images lie 12.1 Å apart. There, at one mean-value k-point, away from Γ, VASP relaxed 24 defect structures with PBEsol, and then, with r²SCAN+rVV10, the best at each charge that the defect held. A relaxation stops, often at its first step in the second functional, once it is predicted to gain under 4 meV more in the first or 8 meV in the second, and that gain is counted. One that runs out of steps may have up to 50 meV left. The size correction (after Kumagai and Oba) uses a static permittivity of 12.3 to 13.8 by axis.", "Each charge's spin was chosen at a k-point that splits degenerate levels, and in PBEsol unless another came close there, so a higher one may be the true one. Only its likeliest places were calculated, so a lower one may have been missed. Only the nearest neighbours are listed, so longer bonds may be left out.", "The remaining notes are on the crystal's structure and ground state.", "The gap in r²SCAN+rVV10 is typically 20 to 30% too narrow, by our tests.", "With spin–orbit coupling a gap in r²SCAN+rVV10 is usually too narrow, so it needn't be nearer the real one than the gap without."], "caution": "Some of these results are doubtful; see the notes after them.", "values": {"stable_charges": null, "transition_levels": null, "formation_energy_with_fermi_level_at_valence_band_top_eV": null, "formation_energy_with_fermi_level_in_mid_gap_eV": null}, "structure": {"cell": {"a": 6.464, "c": 13.029}, "sites": [["Mg", "4a", 0, 0, 0], ["Hg", "4b", 0, 0, 0.5], ["Te", "8d", 0.2431, 0.25, 0.125]], "relaxed_in": "r²SCAN+rVV10", "starting_structure": "a calculated one from the Alexandria database"}, "ground_state": {"method": "r²SCAN+rVV10", "program": "our DFT code", "energy_above_hull_meV_per_atom": 15, "magnetic_order": "none"}, "notes_on_the_results": {"notes": ["The band edges are HSE06's, by our DFT code, 1.6 eV apart. Aligned by the mean electrostatic potential, HSE06's valence-band top lies 0.24 eV below r²SCAN+rVV10's, and its conduction-band bottom 0.14 eV above r²SCAN+rVV10's, whose gap is 1.25 eV with the supercell's settings. These values leave out spin–orbit coupling, which narrows the ground state's gap by 0.24 eV. Unless it is said below, a deep level stays put while those edges move, so its depth changes by that edge's shift.", "The defect's levels aren't settled, since at a charge of −2 the whole cell rearranged. Started from the same rearrangement, the perfect supercell gains nothing that matters in PBEsol, so the rearrangement is the defect's own, and reaches too far for this cell.", "The study goes on without counting those runs of the defect, so none of the numbers below is settled. As the Fermi level rises through the gap, the defect's charge goes from +2 to +1, then 0. (+2/+1) lies 0.14 eV above the valence-band top and 1.49 eV below the conduction-band bottom. (+1/0) lies 0.49 eV above the valence-band top and 1.14 eV below the conduction-band bottom.", "At a charge of 0, it has 1 Hg at 2.70 Å, 2 Te at 2.86 to 3.06 Å and 1 Mg at 3.00 Å, and one Te atom has moved 1.2 Å away from it. At a charge of +1, with one unpaired electron and 74% of the atoms' spin on three Te, it has 1 Hg at 2.77 Å, 2 Te at 2.85 to 2.96 Å and 1 Mg at 3.25 Å, and one Hg atom has moved 0.8 Å away from it. At a charge of +2, it has 3 Te at 2.87 to 3.03 Å, 1 Mg at 3.19 Å and 2 Hg at 3.36 Å, and one Hg atom has moved 1.0 Å away from it.", "Formation energy, not settled: 1.53 eV with the Fermi level in mid-gap (0.89 eV at the valence-band top and 1.53 eV at the conduction-band bottom), under the conditions of growth that favour the defect most, with a chemical potential, counted from the element at 0 K, of −0.09 eV for Te, in equilibrium with solid MgTe from the Materials Project and solid MgTe₂ from the Materials Project. Under the conditions that favour it least, it costs 0.23 eV more. These energies put the crystal 15 meV per atom above its competing phases of other formulas, which is within the functional's error, so it is taken as level with them, which narrows the chemical potentials' range or fixes them.", "At a charge of +1 the defect can capture an electron from the conduction-band bottom, which frees 1.14 eV. Its luminescence isn't settled, since its levels aren't, so these numbers are only for information. The atoms then move, by 16.6 amu^½ Å in mass-weighted distance, and give 0.25 eV to phonons, so the emission peaks at 0.89 eV. Of that relaxation, 0.09 eV is the correction for the cell's size, mostly for the ions' polarisation beyond it. The motion and its forces are only those within the cell. By the forces that set off that motion, the phonons' mean energy is 19 meV, and so the Huang–Rhys factor is 13. That makes the band 0.16 eV wide at half its height in the cold, and 0.27 eV at 300 K. The two states' parabolas cross 0.81 eV up, which is the classical barrier to capture without light. Any error in HSE06's gap passes into these energies.", "At a charge of +4 and −2 at least one starting structure didn't settle, or rearranged the whole cell, and is left out. That near the valence-band top, and at so high a charge, (+2/+1) may not lie in the gap at all, given the error of the correction for the cell's size.", "These further numbers aren't settled. Another state at a charge of −2 isn't counted, since the whole cell rearranged. If it is counted, then by r²SCAN+rVV10's own states, at +4, +3, +2, +1, 0, −1 and −2, the uncounted state at a charge of −2 misses being stable by 0.34 eV.", "Another form of this crystal is 3 meV per atom lower, so this one may be unstable to a distortion that this supercell can't hold."], "on_the_method": {"known_error": "This sort of defect wasn't checked systematically, but donors' levels deeper than 0.1 eV were 0.4 eV from measured ones on average, and anion vacancies' 0.6 eV; formation energies were 0.5 eV off for Schottky and Frenkel pairs, nearly all in halides, and a like calculation of neutral oxygen vacancies was 0.8 eV off."}}, "run_times": {"this_property": ["Our DFT code, r²SCAN single point, 2 runs (8 atoms): 9 s (32 k-points) and 13 s (147 k-points) on 4 vCPUs (AMD EPYC).", "Our DFT code, r²SCAN single point with band energies, 3 runs (8 atoms): from 9 s (32 k-points, bands at 3 k-points) to 14 s (75 k-points, bands at 4 k-points) on 4 vCPUs (AMD EPYC), summing to 36 s.", "Our DFT code, HSE06 single point (8 atoms, 75 k-points): 50 s on 16 vCPUs (AMD EPYC).", "Our DFT code, r²SCAN DFPT Γ-point phonons, permittivity and Born charges with their ground state (8 atoms, 75 k-points, further k-points of its own for the field's response): 32 s on 16 vCPUs (AMD EPYC).", "pydefect, finite-size charge corrections, 27 runs: 2 to 3 s each on 4 vCPUs (AMD EPYC), summing to 59 s.", "Its runs, timed or not, include those on the perfect crystal, and any on an element, but not those behind its hull of competing phases."]}}